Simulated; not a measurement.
{"film": "amorphous In–Ga–Zn oxide (In:Ga:Zn = 3:2:1)", "defect": "one added H", "method": "Plane-wave PAW DFT in VASP 6.6.1, with the potentials In_d, Ga_d_GW, Zn, O and H, at 450 eV, in a periodic amorphous cell of about 72 metal atoms, made self-consistent at the one k-point (¼, ¼, ¼). Each run begins with a rough one in PBEsol, which in a charged cell gives a BRMIX warning, as it starts from neutral atoms. Every run is a single point at a structure that r²SCAN relaxed in our DFT code, in a cell that a learned potential had quenched. A defect's structure is a minimum from a search about one site. It needn't be the lowest there, nor its charge the stable one. The cell has one defect for about 100 O, and a uniform background cancels any charge. Its O are matched to the perfect film's by the least movement, which also names any vacant site, and a distance from the defect is from the nearest of that site and its H. r²SCAN and LAK are meta-GGAs, and HSE06 is a screened hybrid. A shift is a core electron's binding energy, as XPS sees it, less its element's mean in the perfect cell. An initial-state shift has no hole, and is that of the depth of r²SCAN's 1s level, for the metals too. A shift with the hole comes from the cost in total energy of taking an electron from one atom's O 1s, In 3d, Ga 2p or Zn 2p shell and out of the cell, while the valence electrons relax, without spin, and the atoms and the other core electrons are held. That cost less the 1s level's depth is set against its mean over eight O, or two atoms of that metal, drawn at random from the perfect cell, and the difference is added to the initial-state shift. A defect's cell is aligned with the perfect one on the levels of the half of the atoms that lie furthest from the defect. The atoms described are any hydroxyl's O, the nearest metal to any H on metal and, where electrons are trapped, the nearby metal or pair of metals whose spheres gain most s electrons in r²SCAN. Beside an H, those must also match the metals that hold the electrons in our DFT code. If that leaves no O or no metal, the most changed one is added, which is that within 4 Å whose 1s level the defect moves most, up or down. In, Ga and Zn count as bonded to O within 2.65, 2.35 and 2.5 Å, and to H within 2.45, 2.2 and 2.25, and H to O within 1.3.", "film's_making": "The film is modelled by 8 cubic, periodic and stoichiometric cells of 174 atoms, with no surface and no hydrogen of their own. A learned potential cooled each from a melt, at 10 K/ps from 1,900 to 700 K, at no pressure. r²SCAN relaxed the cells to zero pressure, though a cube keeps a shear stress of about 1 GPa, and aged them: it put a vacancy (neutral, and +2) or a proton at each O, or a hydride beside each metal atom, relaxed, undid that and relaxed again, and kept any form that was over 0.04 eV lower with no O–O or metal–metal bond. A wider search can still find lower ones. A sputtered or ALD film isn't made so, and its structure may differ.", "known_errors": "An initial-state shift can have the wrong sign beside a defect: in our first 450 or so defects, r²SCAN's hole added 0.4 to 1.0 eV at a hydroxyl, and took 0.3 to 1.0 eV from a metal with trapped electrons, 0.2 ± 0.1 from a hydride's metal and 0.1 ± 0.2 from an O beside a vacancy. Beside a charged defect that was alone, with no free carriers, the shifts would be roughly 0.2 eV higher for each positive charge and lower for each negative one, which can be 100% of them, and that isn't added. The few drawn atoms leave the zero of the shifts with a hole unsure by about 0.04 eV, or 8% of a shift of 0.5 eV. In five defects' cells, a cutoff of 600 eV or four k-points moved r²SCAN's shifts by at most 0.01 eV, or 2% of their mean size. Between gases, such shifts were within about 5% of those of PySCF with all electrons, though each metal had only two or three gases. No larger cell was tried, and no second code has repeated a film.", "lab_check": "Against hydroxyls' measured O 1s shifts in eight crystalline hydroxides and oxyhydroxides, r²SCAN's were 14% (0.16 eV) off on average, mostly too small, which passes our bar of 25%. LAK's and HSE06's were 12% off. In amorphous InGaZnO₄, ZnGa₂O₄ and ZnAl₂O₄, seven separations of O 1s from a metal's line, less the same in that metal's own oxide, were 92% (0.23 eV) off in r²SCAN, which misses that bar, though the sources themselves scatter by 0.1 to 0.3 eV. The shifts of metal–metal bonds in GaSe and InSe had the right sign and were 33% too small, but are too few for a test. No shift at a vacancy or a hydride was checked.", "series": "XPS shifts: added H atoms in amorphous In–Ga–Zn oxide (In:Ga:Zn = 3:2:1)", "cell": {"name": "cell 3, site 129", "atoms_with_no_defect": "In36 Ga24 Zn12 O102", "side_Å": 12.99, "film's_density_g/cm³": 6.15}, "charge": "−1", "hydrogen_is": "H on metal", "atoms_within_4_Å_of_the_defect_or_described_below,_by_their_numbers_in_this_cell,_xyz_in_Å": "H 174: 0.00 0.00 0.00; Ga 56: 1.30 0.64 0.65; In 23: 0.50 -1.90 -1.12; O 88: -1.07 -2.07 0.30; O 131: 1.04 -0.17 -2.23; O 90: 0.96 0.06 2.45; O 129: 0.79 2.37 0.94; Zn 60: -1.29 2.34 0.36; In 6: 0.01 -1.80 2.11; O 166: 2.90 0.16 -0.15; O 153: -0.48 2.53 -1.43; O 150: 1.57 -2.39 0.76; O 125: -2.90 1.33 0.60; In 28: -0.12 1.26 -3.10; O 109: -1.72 -0.79 2.86; Zn 61: -3.17 -0.21 1.68; Zn 68: 1.36 3.46 -0.56; Ga 47: -0.15 0.96 3.72; In 16: 3.09 -0.47 -2.30; Ga 40: -2.60 -2.92 0.60", "about_this_form": ["This form came from a search for H on metal, which usually isn't the lowest at this charge: in r²SCAN a hydroxyl beside a metal–metal bond is often lower."], "atoms": [{"line": "O 1s of atom 88", "is": "the most changed O within 4 Å", "neighbours_(and_how_many_O_each_metal_has)": "Ga at 1.78 Å (4 O), In at 2.12 Å (5 O), In at 2.12 Å (6 O)", "from_the_defect_Å": 2.34, "in_the_perfect_film": "Ga at 1.81 Å (4 O), In at 2.12 Å (6 O), In at 2.13 Å (5 O)", "moved_from_there_Å": 0.19, "initial-state_shift_in_r²SCAN_eV": 0.07, "of_which_the_change_from_the_perfect_film_eV": -0.29, "shift_with_the_hole_eV": {"r²SCAN": 0.08, "LAK": 0.08, "HSE06": 0.11}}, {"line": "Ga 2p of atom 56", "is": "the nearest metal to an H on metal", "neighbours": "O at 1.83, 1.85 and 1.91 Å; H at 1.59 Å; nearest metal Zn at 3.08 Å", "from_the_defect_Å": 1.59, "in_the_perfect_film": "O at 1.81, 1.83, 1.87 and 1.99 Å; nearest metal In at 3.04 Å", "moved_from_there_Å": 0.83, "initial-state_shift_in_r²SCAN_eV": 0.02, "of_which_the_change_from_the_perfect_film_eV": -0.32, "shift_with_the_hole_eV": {"r²SCAN": -0.15, "LAK": -0.15, "HSE06": -0.18}}], "other_atoms_within_4_Å": {"columns": "the atom (and its neighbours), its distance from the defect in Å, its initial-state shift in r²SCAN, and the change in that from the perfect film, in eV", "rows": ["In 23 (6 O and 1 H, was 6 O) 2.26 0.32 0.14", "O 131 (In3) 2.47 -0.26 -0.20", "O 90 (In2Ga2, was InGa2) 2.63 0.11 0.01", "O 129 (InGaZn2) 2.67 0.13 -0.09", "Zn 60 (4 O) 2.70 -0.01 0.08", "In 6 (5 O) 2.78 -0.06 -0.01", "O 166 (In2Ga) 2.91 -0.09 -0.17", "O 153 (In2Zn2) 2.94 -0.04 0.08", "O 150 (In4) 2.96 -0.20 -0.10", "O 125 (InZn2) 3.25 -0.25 0.03", "In 28 (5 O) 3.35 0.14 0.02", "O 109 (In2Zn, was In2GaZn) 3.43 -0.22 -0.17", "Zn 61 (4 O) 3.59 0.14 -0.06", "Zn 68 (4 O) 3.76 0.46 0.09", "Ga 47 (4 O, was 5 O) 3.85 -0.12 -0.01", "In 16 (6 O) 3.88 0.29 -0.02", "Ga 40 (4 O) 3.96 -0.16 -0.19"]}, "initial-state_shifts_in_r²SCAN_of_the_cell's_102_O": {"mean_change_from_the_perfect_film_of_the_9_within_4_Å_eV": -0.1, "greatest_eV": {"here": 0.69, "at_the_same_sites_in_the_perfect_film": 0.74}, "number_over_+0.8_eV": {"here": 0, "at_the_same_sites_in_the_perfect_film": 0}}, "rough_addition_to_the_shifts_beside_the_defect_if_it_were_alone,_with_no_background_or_free_carriers,_as_a_point_charge_in_the_film's_calculated_static_permittivity_eV": -0.18, "mean_seconds_for_one_hole_on_16_vCPUs,_with_the_last_two_starting_from_r²SCAN's_orbitals": {"the start in PBEsol": 282, "r²SCAN": 444, "LAK": 554, "HSE06": 3215}, "run_times": ["r²SCAN ground state, with core levels and field gradients, in VASP, 2 runs (174 to 175 atoms): 427 to 928 s each on 16 vCPUs (AMD EPYC).", "single points with a core hole in r²SCAN, then LAK, then HSE06, in VASP, 2 runs (175 atoms): 3,544 to 5,449 s each on 16 vCPUs (AMD EPYC).", "LAK ground state, with core levels and field gradients, in VASP (175 atoms): 883 s on 16 vCPUs (AMD EPYC).", "HSE06 ground state, with core levels and field gradients, in VASP (175 atoms): 2,762 s on 16 vCPUs (AMD EPYC)."]}